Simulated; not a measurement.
{"series": "A molecule breaks one of a surface atom's bonds (the proton's relay: none; the surface: α-cristobalite SiO₂(101) with 4.9 single silanols per nm²; the site: 1; the bond: to *CH₂ (a back bond); the atom's end groups: F(CH₃)₂; the atom's bonds to the solid: 1; the added atom: Si through CH₂)", "what_changes": "the etchant", "about": "These values are gathered from the members' own records, and the series may have further members that aren't given here. A pair of members is compared in the methods that have both. The methods disagree on it if two put it in opposite orders, each by more than any stated margin, and it's otherwise too close to tell if one is within that margin. Signs are counted likewise. A percentage is null where the mean size is within the margin. Agreement between methods doesn't show that they're right.", "quantities": [{"quantity": "the barrier from the lowest earlier minimum on the surface to the saddle, in eV", "methods_and_checks": ["Plane-wave PAW DFT on slabs in VASP 6.6.1, with no zero-point terms. A learned potential proposed the structures, r²SCAN+rVV10 converged them, and any other method is a single point on those. Where 17 saddles from the same search were set against experiments, mostly for small molecules on silicon and metals, r²SCAN+rVV10's energy from the gas was off by 0.38 eV on average (70% of their mean size), and too low in 16. Against seven measured activation energies of eliminations from silanes, halodisilanes and germanes in the gas, r²SCAN+rVV10 with zero-point terms was off by 0.18 eV on average (8%), and missed our mark on the changes between like reactions (0.28 eV off, or about 100% of their mean size). On those molecules ωB97M-V (7%) and CCSD(T) (5%) met our marks. The highest step of one atom's removal didn't predict the measured activation energies of eight whole etches of Si and SiO₂, and missed our mark. Three of those, all by halogens or their atoms, had a stage for which no path to a stable product was found, and the other five were off by 0.8 eV on average (about 80%). These checks, and any counts of repeated searches, are from calculations in our DFT code, another code. The quickest 26 of 28 steps that were searched afresh in both codes had the same sort of outcome, though in one a search found only a part of the path. Their r²SCAN+rVV10 barriers and other energies differed by a mean 0.018 eV (under 2%), and by at most 0.05 eV but for two reaction energies (0.13 and 0.28 eV), whose searches probably found different products. The other 2 weren't compared. RPBE has no dispersion term, so can put a state that dispersion binds, as it does a large adsorbed molecule, far too high. The methods' agreement is therefore also counted without it. A value “on a cluster” is a hybrid's on the slab, corrected to the named method on a cluster that is cut from it, and so isn't independent of that hybrid's."], "members": [{"member": "HCl", "r²SCAN+rVV10": 1.79, "HSE06-D3(BJ)": 1.89, "rev-vdW-DF2": 1.76, "RPBE": 1.96}, {"member": "HF", "r²SCAN+rVV10": 1.88, "HSE06-D3(BJ)": 2.02, "rev-vdW-DF2": 1.84, "RPBE": 2.03}, {"member": "H₂O", "note": "It counts from an adsorbed form off the path, in which the gas lies 5.4 Å from the nearest of the surface's reacting atoms, and 0.31 eV of it in r²SCAN+rVV10 is only the rise from there to the path's start.", "r²SCAN+rVV10": 2.24, "HSE06-D3(BJ)": 2.41, "rev-vdW-DF2": 2.18, "RPBE": 2.32}], "agreement": {"margin": 0.03, "all methods but RPBE": {"on_each_member's_sign": {"agree": 3, "disagree": 0}, "on_each_pair's_order": {"agree": 3, "disagree": 0}}, "all methods": {"on_each_member's_sign": {"agree": 3, "disagree": 0}, "on_each_pair's_order": {"agree": 3, "disagree": 0}}, "HSE06-D3(BJ) against r²SCAN+rVV10": {"on_each_member's_sign": {"agree": 3, "disagree": 0}, "on_each_pair's_order": {"agree": 3, "disagree": 0}, "mean_difference": 0.137, "mean_absolute_difference_as_percent_of_the_mean_size": 6.9, "mean_absolute_difference_in_changes_between_members_as_percent_of_their_mean_size": 15.6}, "rev-vdW-DF2 against r²SCAN+rVV10": {"on_each_member's_sign": {"agree": 3, "disagree": 0}, "on_each_pair's_order": {"agree": 3, "disagree": 0}, "mean_difference": -0.0433, "mean_absolute_difference_as_percent_of_the_mean_size": 2.2, "mean_absolute_difference_in_changes_between_members_as_percent_of_their_mean_size": 6.7}, "RPBE against r²SCAN+rVV10": {"on_each_member's_sign": {"agree": 3, "disagree": 0}, "on_each_pair's_order": {"agree": 3, "disagree": 0}, "mean_difference": 0.133, "mean_absolute_difference_as_percent_of_the_mean_size": 6.8, "mean_absolute_difference_in_changes_between_members_as_percent_of_their_mean_size": 20.0}}}, {"quantity": "the largest rise on the whole way from the reactants to the products, any desorption included, in eV", "methods_and_checks": ["Plane-wave PAW DFT on slabs in VASP 6.6.1, with no zero-point terms. A learned potential proposed the structures, r²SCAN+rVV10 converged them, and any other method is a single point on those. Where 17 saddles from the same search were set against experiments, mostly for small molecules on silicon and metals, r²SCAN+rVV10's energy from the gas was off by 0.38 eV on average (70% of their mean size), and too low in 16. Against seven measured activation energies of eliminations from silanes, halodisilanes and germanes in the gas, r²SCAN+rVV10 with zero-point terms was off by 0.18 eV on average (8%), and missed our mark on the changes between like reactions (0.28 eV off, or about 100% of their mean size). On those molecules ωB97M-V (7%) and CCSD(T) (5%) met our marks. The highest step of one atom's removal didn't predict the measured activation energies of eight whole etches of Si and SiO₂, and missed our mark. Three of those, all by halogens or their atoms, had a stage for which no path to a stable product was found, and the other five were off by 0.8 eV on average (about 80%). These checks, and any counts of repeated searches, are from calculations in our DFT code, another code. The quickest 26 of 28 steps that were searched afresh in both codes had the same sort of outcome, though in one a search found only a part of the path. Their r²SCAN+rVV10 barriers and other energies differed by a mean 0.018 eV (under 2%), and by at most 0.05 eV but for two reaction energies (0.13 and 0.28 eV), whose searches probably found different products. The other 2 weren't compared. RPBE has no dispersion term, so can put a state that dispersion binds, as it does a large adsorbed molecule, far too high. The methods' agreement is therefore also counted without it. A value “on a cluster” is a hybrid's on the slab, corrected to the named method on a cluster that is cut from it, and so isn't independent of that hybrid's."], "members": [{"member": "HCl", "r²SCAN+rVV10": 1.79, "HSE06-D3(BJ)": 1.89, "rev-vdW-DF2": 1.76, "RPBE": 1.96}, {"member": "HF", "r²SCAN+rVV10": 1.88, "HSE06-D3(BJ)": 2.02, "rev-vdW-DF2": 1.84, "RPBE": 2.03}, {"member": "H₂O", "note": "It counts from an adsorbed form off the path, in which the gas lies 5.4 Å from the nearest of the surface's reacting atoms, and 0.31 eV of it in r²SCAN+rVV10 is only the rise from there to the path's start.", "r²SCAN+rVV10": 2.24, "HSE06-D3(BJ)": 2.41, "rev-vdW-DF2": 2.18, "RPBE": 2.32}], "agreement": {"margin": 0.03, "all methods but RPBE": {"on_each_member's_sign": {"agree": 3, "disagree": 0}, "on_each_pair's_order": {"agree": 3, "disagree": 0}}, "all methods": {"on_each_member's_sign": {"agree": 3, "disagree": 0}, "on_each_pair's_order": {"agree": 3, "disagree": 0}}, "HSE06-D3(BJ) against r²SCAN+rVV10": {"on_each_member's_sign": {"agree": 3, "disagree": 0}, "on_each_pair's_order": {"agree": 3, "disagree": 0}, "mean_difference": 0.137, "mean_absolute_difference_as_percent_of_the_mean_size": 6.9, "mean_absolute_difference_in_changes_between_members_as_percent_of_their_mean_size": 15.6}, "rev-vdW-DF2 against r²SCAN+rVV10": {"on_each_member's_sign": {"agree": 3, "disagree": 0}, "on_each_pair's_order": {"agree": 3, "disagree": 0}, "mean_difference": -0.0433, "mean_absolute_difference_as_percent_of_the_mean_size": 2.2, "mean_absolute_difference_in_changes_between_members_as_percent_of_their_mean_size": 6.7}, "RPBE against r²SCAN+rVV10": {"on_each_member's_sign": {"agree": 3, "disagree": 0}, "on_each_pair's_order": {"agree": 3, "disagree": 0}, "mean_difference": 0.133, "mean_absolute_difference_as_percent_of_the_mean_size": 6.8, "mean_absolute_difference_in_changes_between_members_as_percent_of_their_mean_size": 20.0}}}, {"quantity": "the saddle's energy from the gas, in eV", "methods_and_checks": ["Plane-wave PAW DFT on slabs in VASP 6.6.1, with no zero-point terms. A learned potential proposed the structures, r²SCAN+rVV10 converged them, and any other method is a single point on those. Where 17 saddles from the same search were set against experiments, mostly for small molecules on silicon and metals, r²SCAN+rVV10's energy from the gas was off by 0.38 eV on average (70% of their mean size), and too low in 16. Against seven measured activation energies of eliminations from silanes, halodisilanes and germanes in the gas, r²SCAN+rVV10 with zero-point terms was off by 0.18 eV on average (8%), and missed our mark on the changes between like reactions (0.28 eV off, or about 100% of their mean size). On those molecules ωB97M-V (7%) and CCSD(T) (5%) met our marks. The highest step of one atom's removal didn't predict the measured activation energies of eight whole etches of Si and SiO₂, and missed our mark. Three of those, all by halogens or their atoms, had a stage for which no path to a stable product was found, and the other five were off by 0.8 eV on average (about 80%). These checks, and any counts of repeated searches, are from calculations in our DFT code, another code. The quickest 26 of 28 steps that were searched afresh in both codes had the same sort of outcome, though in one a search found only a part of the path. Their r²SCAN+rVV10 barriers and other energies differed by a mean 0.018 eV (under 2%), and by at most 0.05 eV but for two reaction energies (0.13 and 0.28 eV), whose searches probably found different products. The other 2 weren't compared. RPBE has no dispersion term, so can put a state that dispersion binds, as it does a large adsorbed molecule, far too high. The methods' agreement is therefore also counted without it. A value “on a cluster” is a hybrid's on the slab, corrected to the named method on a cluster that is cut from it, and so isn't independent of that hybrid's."], "members": [{"member": "HCl", "r²SCAN+rVV10": 1.32, "CCSD(T) on a cluster": 1.66, "HSE06-D3(BJ)": 1.41, "rev-vdW-DF2": 1.3, "RPBE": 1.74, "ωB97M-V on a cluster": 1.54}, {"member": "HF", "r²SCAN+rVV10": 1.13, "CCSD(T) on a cluster": 1.49, "HSE06-D3(BJ)": 1.31, "rev-vdW-DF2": 1.13, "RPBE": 1.5, "ωB97M-V on a cluster": 1.33}, {"member": "H₂O", "r²SCAN+rVV10": 1.52, "CCSD(T) on a cluster": 1.86, "HSE06-D3(BJ)": 1.69, "rev-vdW-DF2": 1.51, "RPBE": 1.97, "ωB97M-V on a cluster": 1.75}], "agreement": {"margin": 0.03, "all methods but CCSD(T) on a cluster and RPBE and ωB97M-V on a cluster": {"on_each_member's_sign": {"agree": 3, "disagree": 0}, "on_each_pair's_order": {"agree": 3, "disagree": 0}}, "all methods": {"on_each_member's_sign": {"agree": 3, "disagree": 0}, "on_each_pair's_order": {"agree": 3, "disagree": 0}}, "HSE06-D3(BJ) against r²SCAN+rVV10": {"on_each_member's_sign": {"agree": 3, "disagree": 0}, "on_each_pair's_order": {"agree": 3, "disagree": 0}, "mean_difference": 0.147, "mean_absolute_difference_as_percent_of_the_mean_size": 11.1, "mean_absolute_difference_in_changes_between_members_as_percent_of_their_mean_size": 23.1}, "rev-vdW-DF2 against r²SCAN+rVV10": {"on_each_member's_sign": {"agree": 3, "disagree": 0}, "on_each_pair's_order": {"agree": 3, "disagree": 0}, "mean_difference": -0.01, "mean_absolute_difference_as_percent_of_the_mean_size": 0.8, "mean_absolute_difference_in_changes_between_members_as_percent_of_their_mean_size": 5.1}, "CCSD(T) on a cluster against r²SCAN+rVV10": {"on_each_member's_sign": {"agree": 3, "disagree": 0}, "on_each_pair's_order": {"agree": 3, "disagree": 0}, "mean_difference": 0.347, "mean_absolute_difference_as_percent_of_the_mean_size": 26.2, "mean_absolute_difference_in_changes_between_members_as_percent_of_their_mean_size": 5.1}, "RPBE against r²SCAN+rVV10": {"on_each_member's_sign": {"agree": 3, "disagree": 0}, "on_each_pair's_order": {"agree": 3, "disagree": 0}, "mean_difference": 0.413, "mean_absolute_difference_as_percent_of_the_mean_size": 31.2, "mean_absolute_difference_in_changes_between_members_as_percent_of_their_mean_size": 20.5}, "ωB97M-V on a cluster against r²SCAN+rVV10": {"on_each_member's_sign": {"agree": 3, "disagree": 0}, "on_each_pair's_order": {"agree": 3, "disagree": 0}, "mean_difference": 0.217, "mean_absolute_difference_as_percent_of_the_mean_size": 16.4, "mean_absolute_difference_in_changes_between_members_as_percent_of_their_mean_size": 7.7}}}, {"quantity": "the adsorption energy, in eV", "methods_and_checks": ["Plane-wave PAW DFT on slabs in VASP 6.6.1, with no zero-point terms. A learned potential proposed the structures, r²SCAN+rVV10 converged them, and any other method is a single point on those. Where 17 saddles from the same search were set against experiments, mostly for small molecules on silicon and metals, r²SCAN+rVV10's energy from the gas was off by 0.38 eV on average (70% of their mean size), and too low in 16. Against seven measured activation energies of eliminations from silanes, halodisilanes and germanes in the gas, r²SCAN+rVV10 with zero-point terms was off by 0.18 eV on average (8%), and missed our mark on the changes between like reactions (0.28 eV off, or about 100% of their mean size). On those molecules ωB97M-V (7%) and CCSD(T) (5%) met our marks. The highest step of one atom's removal didn't predict the measured activation energies of eight whole etches of Si and SiO₂, and missed our mark. Three of those, all by halogens or their atoms, had a stage for which no path to a stable product was found, and the other five were off by 0.8 eV on average (about 80%). These checks, and any counts of repeated searches, are from calculations in our DFT code, another code. The quickest 26 of 28 steps that were searched afresh in both codes had the same sort of outcome, though in one a search found only a part of the path. Their r²SCAN+rVV10 barriers and other energies differed by a mean 0.018 eV (under 2%), and by at most 0.05 eV but for two reaction energies (0.13 and 0.28 eV), whose searches probably found different products. The other 2 weren't compared. RPBE has no dispersion term, so can put a state that dispersion binds, as it does a large adsorbed molecule, far too high. The methods' agreement is therefore also counted without it. A value “on a cluster” is a hybrid's on the slab, corrected to the named method on a cluster that is cut from it, and so isn't independent of that hybrid's."], "members": [{"member": "HCl", "r²SCAN+rVV10": -0.47, "HSE06-D3(BJ)": -0.48, "rev-vdW-DF2": -0.46, "RPBE": -0.22}, {"member": "HF", "r²SCAN+rVV10": -0.75, "HSE06-D3(BJ)": -0.71, "rev-vdW-DF2": -0.71, "RPBE": -0.52}, {"member": "H₂O", "r²SCAN+rVV10": -0.72, "HSE06-D3(BJ)": -0.71, "rev-vdW-DF2": -0.67, "RPBE": -0.36}], "agreement": {"margin": 0.03, "all methods but RPBE": {"on_each_member's_sign": {"agree": 3, "disagree": 0}, "on_each_pair's_order": {"agree": 2, "disagree": 0, "too_close_to_tell": 1}}, "all methods": {"on_each_member's_sign": {"agree": 3, "disagree": 0}, "on_each_pair's_order": {"agree": 2, "disagree": 0, "too_close_to_tell": 1}}, "HSE06-D3(BJ) against r²SCAN+rVV10": {"on_each_member's_sign": {"agree": 3, "disagree": 0}, "on_each_pair's_order": {"agree": 2, "disagree": 0, "too_close_to_tell": 1}, "mean_difference": 0.0133, "mean_absolute_difference_as_percent_of_the_mean_size": 3.1, "mean_absolute_difference_in_changes_between_members_as_percent_of_their_mean_size": 17.9}, "rev-vdW-DF2 against r²SCAN+rVV10": {"on_each_member's_sign": {"agree": 3, "disagree": 0}, "on_each_pair's_order": {"agree": 2, "disagree": 0, "too_close_to_tell": 1}, "mean_difference": 0.0333, "mean_absolute_difference_as_percent_of_the_mean_size": 5.2, "mean_absolute_difference_in_changes_between_members_as_percent_of_their_mean_size": 14.3}, "RPBE against r²SCAN+rVV10": {"on_each_member's_sign": {"agree": 3, "disagree": 0}, "on_each_pair's_order": {"agree": 2, "disagree": 0, "too_close_to_tell": 1}, "mean_difference": 0.28, "mean_absolute_difference_as_percent_of_the_mean_size": 43.3, "mean_absolute_difference_in_changes_between_members_as_percent_of_their_mean_size": 46.4}}}, {"quantity": "the reaction energy, in eV", "methods_and_checks": ["Plane-wave PAW DFT on slabs in VASP 6.6.1, with no zero-point terms. A learned potential proposed the structures, r²SCAN+rVV10 converged them, and any other method is a single point on those. Where 17 saddles from the same search were set against experiments, mostly for small molecules on silicon and metals, r²SCAN+rVV10's energy from the gas was off by 0.38 eV on average (70% of their mean size), and too low in 16. Against seven measured activation energies of eliminations from silanes, halodisilanes and germanes in the gas, r²SCAN+rVV10 with zero-point terms was off by 0.18 eV on average (8%), and missed our mark on the changes between like reactions (0.28 eV off, or about 100% of their mean size). On those molecules ωB97M-V (7%) and CCSD(T) (5%) met our marks. The highest step of one atom's removal didn't predict the measured activation energies of eight whole etches of Si and SiO₂, and missed our mark. Three of those, all by halogens or their atoms, had a stage for which no path to a stable product was found, and the other five were off by 0.8 eV on average (about 80%). These checks, and any counts of repeated searches, are from calculations in our DFT code, another code. The quickest 26 of 28 steps that were searched afresh in both codes had the same sort of outcome, though in one a search found only a part of the path. Their r²SCAN+rVV10 barriers and other energies differed by a mean 0.018 eV (under 2%), and by at most 0.05 eV but for two reaction energies (0.13 and 0.28 eV), whose searches probably found different products. The other 2 weren't compared. RPBE has no dispersion term, so can put a state that dispersion binds, as it does a large adsorbed molecule, far too high. The methods' agreement is therefore also counted without it. A value “on a cluster” is a hybrid's on the slab, corrected to the named method on a cluster that is cut from it, and so isn't independent of that hybrid's."], "members": [{"member": "HCl", "r²SCAN+rVV10": -0.66, "CCSD(T) on a cluster": -0.57, "HSE06-D3(BJ)": -0.58, "rev-vdW-DF2": -0.65, "RPBE": -1.11, "ωB97M-V on a cluster": -0.58}, {"member": "HF", "r²SCAN+rVV10": -1.17, "CCSD(T) on a cluster": -1.1, "HSE06-D3(BJ)": -1.0, "rev-vdW-DF2": -1.1, "RPBE": -1.57, "ωB97M-V on a cluster": -1.08}, {"member": "H₂O", "note": "It's to the lowest product found. The path's own is -0.60 eV in r²SCAN+rVV10.", "r²SCAN+rVV10": -0.67, "HSE06-D3(BJ)": -0.53, "rev-vdW-DF2": -0.63, "RPBE": -1.06}], "agreement": {"margin": 0.03, "all methods but CCSD(T) on a cluster and RPBE and ωB97M-V on a cluster": {"on_each_member's_sign": {"agree": 3, "disagree": 0}, "on_each_pair's_order": {"agree": 2, "disagree": 0, "too_close_to_tell": 1}}, "all methods": {"on_each_member's_sign": {"agree": 3, "disagree": 0}, "on_each_pair's_order": {"agree": 2, "disagree": 0, "too_close_to_tell": 1}}, "HSE06-D3(BJ) against r²SCAN+rVV10": {"on_each_member's_sign": {"agree": 3, "disagree": 0}, "on_each_pair's_order": {"agree": 2, "disagree": 0, "too_close_to_tell": 1}, "mean_difference": 0.13, "mean_absolute_difference_as_percent_of_the_mean_size": 15.6, "mean_absolute_difference_in_changes_between_members_as_percent_of_their_mean_size": 17.6}, "rev-vdW-DF2 against r²SCAN+rVV10": {"on_each_member's_sign": {"agree": 3, "disagree": 0}, "on_each_pair's_order": {"agree": 2, "disagree": 0, "too_close_to_tell": 1}, "mean_difference": 0.04, "mean_absolute_difference_as_percent_of_the_mean_size": 4.8, "mean_absolute_difference_in_changes_between_members_as_percent_of_their_mean_size": 11.8}, "RPBE against r²SCAN+rVV10": {"on_each_member's_sign": {"agree": 3, "disagree": 0}, "on_each_pair's_order": {"agree": 2, "disagree": 0, "too_close_to_tell": 1}, "mean_difference": -0.413, "mean_absolute_difference_as_percent_of_the_mean_size": 49.6, "mean_absolute_difference_in_changes_between_members_as_percent_of_their_mean_size": 11.8}, "CCSD(T) on a cluster against r²SCAN+rVV10": {"on_each_member's_sign": {"agree": 2, "disagree": 0}, "on_each_pair's_order": {"agree": 1, "disagree": 0}, "mean_difference": 0.08, "mean_absolute_difference_as_percent_of_the_mean_size": 8.7, "mean_absolute_difference_in_changes_between_members_as_percent_of_their_mean_size": 3.9}, "ωB97M-V on a cluster against r²SCAN+rVV10": {"on_each_member's_sign": {"agree": 2, "disagree": 0}, "on_each_pair's_order": {"agree": 1, "disagree": 0}, "mean_difference": 0.085, "mean_absolute_difference_as_percent_of_the_mean_size": 9.3, "mean_absolute_difference_in_changes_between_members_as_percent_of_their_mean_size": 2.0}}}]}